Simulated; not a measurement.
{"formula": "Ga2O3", "space_group": "C2/m", "property": "point defect", "of": {"defect": "interstitial P"}, "method": {"name": "HSE06 supercell at one k-point, with the atoms relaxed from where r²SCAN left them after a search in PBEsol, and corrected for its size, with r²SCAN's changes of energy in a larger supercell of 160 atoms", "program": "VASP 6.6.1, with our DFT code for the band gap and the permittivities, and pydefect 0.10.1 for the correction", "known_error": "This sort of defect wasn't checked systematically, but donors' levels deeper than 0.1 eV were 0.3 eV from measured ones on average, and anion vacancies' 0.5 eV; those tests had no larger supercell and no relaxation in the hybrid. This method failed a later check on impurities of many sorts, though it would have passed without the cases in Ge. It missed 11 of 52 measured levels, and we allowed at most a fifth. With each missed one put at a band edge, it was off by 17% of the gap on average, and a guess of mid-gap by 24%. That leaves out 54 more, which it hadn't settled or hadn't been run for. Of the 33 in hosts other than Ge it missed 2, and was off by 9%, against that guess's 24%."}, "notes": ["Charges from +5 to −3 were calculated, in a supercell of 80 atoms whose images lie 9.5 Å apart. There, at one mean-value k-point, away from Γ, VASP relaxed 66 defect structures with PBEsol, and then, with r²SCAN, the best at each charge that the defect held. A relaxation stops, often at its first step in the second functional, once it is predicted to gain under 4 meV more in the first or 8 meV in the second, and that gain is counted. One that runs out of steps may have up to 50 meV left. The size correction (after Kumagai and Oba) uses a static permittivity of 10.0 to 12.4 by axis.", "Only its likeliest places were calculated, so a lower one may have been missed. Only the nearest neighbours are listed, so longer bonds may be left out.", "The remaining notes are on the crystal's structure and ground state.", "The gap in r²SCAN is typically 20 to 30% too narrow, by our tests."], "caution": "Some of these results are doubtful; see the notes after them.", "structure": {"cell": {"a": 12.255, "b": 3.039, "c": 5.808, "beta": 103.81}, "sites": [["Ga", "4i", 0.0905, 0, 0.2948], ["Ga", "4i", 0.3413, 0, 0.1855], ["O", "4i", 0.1642, 0, 0.6092], ["O", "4i", 0.1733, 0, 0.0635], ["O", "4i", 0.4963, 0, 0.7562]], "relaxed_in": "r²SCAN", "starting_structure": "a measured one from the Crystallography Open Database"}, "values": {"host_band_gap_eV": 4.21, "stable_charges": null, "transition_levels": [{"charges": "+5/+3", "above_valence_band_eV": 2.65, "below_conduction_band_eV": 1.56}, {"charges": "+3/+1", "above_valence_band_eV": null, "below_conduction_band_eV": null}, {"charges": "+1/-1", "above_valence_band_eV": null, "below_conduction_band_eV": null}]}, "ground_state": {"method": "r²SCAN", "program": "our DFT code", "energy_above_hull_meV_per_atom": 0, "magnetic_order": "none"}, "notes_on_the_results": {"notes": ["VASP then relaxed the perfect cell and nine of the defect's structures in HSE06, on the same lattice. The perfect cell's atoms moved by up to 0.01 Å, which gained 0.03 eV, and the defect's structures were given the same moves beforehand. The valence-band top is the perfect cell's highest level, moved by r²SCAN's step from its k-point to the true top. The gap of 4.21 eV is HSE06's by our DFT code on r²SCAN's structure, plus the 0.03 eV by which relaxing widened it at the cell's k-point.", "With r²SCAN, VASP also relaxed the states that are stable or nearly so in a larger supercell, of 160 atoms whose images lie 12.2 Å apart, and corrected them likewise. That changed their energies by +0.04 eV at +5, +0.08 eV at +4, −0.09 eV at +3, +0.13 eV at +2, −0.12 eV at +1, −0.05 eV at 0 and −0.06 eV at −1. HSE06 wasn't run in that cell, and its energies at those charges are given the same changes.", "As the Fermi level rises through the gap, the defect's charge seems to go from +5 to +3, then +1, then −1. (+5/+3) lies 2.65 eV above the valence-band top and 1.56 eV below the conduction-band bottom. It takes more than one electron at once (negative U), and there the charge +4 lies 0.84 eV higher. (+3/+1) isn't settled: at a charge of +2, no state was found that holds its electron, but with a calculated band mass of 0.26 free-electron masses that would be bound too tightly for a hydrogen-like model. Whatever that state's energy, the charges +3 and +1 cross 3.24 eV above the valence-band top and 0.96 eV below the conduction-band bottom. The charge of +1 may not be stable at all, since the state at a charge of +2 may lie lower. (+1/−1) isn't settled, and came out 3.37 eV above the valence-band top and 0.84 eV below the conduction-band bottom. It takes more than one electron at once (negative U), and there the charge 0 lies 0.81 eV higher.", "Counting from the valence-band top, the study from r²SCAN's energies, in HSE06's gap of 4.18 eV on r²SCAN's structure, has (+5/+3) at 2.63 eV; (+3/+1) at 3.13 eV; (+1/−1) at 3.27 eV.", "At a charge of −1, it has 1 O at 1.56 Å, and one O atom has moved 1.7 Å away from it. At a charge of +1, it has 2 O at 1.55 to 1.63 Å, and one O atom has moved 1.1 Å off its site. At a charge of +3, it has 3 O at 1.54 to 1.59 Å. At a charge of +5, it has 4 O at 1.54 Å, and 2 Ga atoms have moved 1.2 to 1.3 Å away from it.", "The defect's own relaxation in HSE06 gained 0.07 eV at +5, 0.09 eV at +4, 0.07 eV at +3, 0.07 eV at +2, 0.06 eV at +1, 0.03 eV at 0, 0.03 eV at −1, 0.17 eV at −2 and 0.06 eV at −3.", "At a charge of +5 the correction for the cell's size is 5.0 eV. It takes the charge as a point, and hasn't been tested here at so high a charge, so what rests on that state is less sure than usual.", "These further numbers aren't settled. By HSE06's own states, at +5, +4, +3, +2, +1, 0, −1, −2 and −3, (+3/+2) lies 0.14 eV inside the conduction band.", "HSE06 often makes so wide a gap too narrow, by a few tenths of an eV or, in the widest, by over 2 eV, so levels may lie further from one edge or both than is given, and one just inside the true gap may be missed.", "This defect has no settled list of stable charges in HSE06, so the functionals aren't compared on those, or on whether it has donor or acceptor levels. The one level that can be compared is (+5/+3): r²SCAN and HSE06 put it 63% and 63% of the way up their gaps, and differ by under 1% of the gap. Levels that aren't settled in HSE06 are left out of this comparison, and the functionals may differ more on those. These results aren't independent: the hybrid starts from r²SCAN's structures and spins and tries no other charge, and r²SCAN takes HSE06's band edges. The defect wasn't calculated in DD-RSH-CAM.", "Across a series of dopants between the atoms in this crystal, r²SCAN, HSE06 and DD-RSH-CAM mostly agree on the trend of the levels that all three give as values. Among 9 dopants, 30 pairs of those levels have the same charges and lie at least 5% of the gap apart in some functional, and all three put 28 of these pairs in the same order. That leaves out any level that one of them doesn't settle, on which they may agree less. On whether a dopant can turn positive, negative, both or neither anywhere in the gap, they agree for 9 of the 9 whose stable charges all three give."]}, "run_times": {"this_property": ["Our DFT code, r²SCAN single point (10 atoms, 96 k-points): 14 s on 4 vCPUs (Intel Xeon).", "Our DFT code, HSE06 single point with band energies (10 atoms, 72 k-points, bands at 5 k-points): 32 s on 16 vCPUs (Intel Xeon).", "Our DFT code, r²SCAN single point with band energies (10 atoms, 200 k-points, bands at 4 k-points): 5 s on 4 vCPUs (Intel Xeon).", "Our DFT code, r²SCAN DFPT Γ-point phonons, permittivity and Born charges with their ground state (10 atoms, 96 k-points, further k-points of its own for the field's response): 20 s on 16 vCPUs (Intel Xeon).", "pydefect, finite-size charge corrections, 86 runs: 2 to 3 s each on 4 vCPUs, summing to 3.2 min.", "Its runs, timed or not, include those on the perfect crystal, and the semilocal search for the defect's structures."]}}